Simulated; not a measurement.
{"formula": "CaAgIn", "space_group": "Imm2", "property": "optical response and colour of a metal", "method": {"name": "r²SCAN", "program": "dft", "known_error": "In our tests on 21 metals, its reflectance near 633 nm missed the measured one by 4 percentage points in the median, but by 19 to 28 in copper, TiN and AuAl₂, and in an earlier test by 38 in VN."}, "notes": ["The spectrum is that of independent particles, without local fields or spin–orbit coupling. The free electrons' damping isn't calculated, but taken as 0.1 eV. The transitions between bands are smeared by 0.1 eV, and their lifetimes, which would smooth peaks and dips, are left out.", "A reflectance is a flat surface's at normal incidence, and the colour is that of its mirror reflection in daylight. They and ε are means over polarisations. The film is free-standing and has that mean ε, and the sunlight is AM1.5G. The sphere is far smaller than the wavelength, and a value for a range is a mean over photon energy.", "r²SCAN puts the filled d bands of Ag too high, so any transitions from them begin too low, in a true metal by some tenths of an eV.", "The lowest plasmon is taken as the first energy at which ε₁ rises through zero with an ε₂ under 2, or under 5 if that zero is sharp. The strongest peak of energy loss can lie far higher. Over 8 eV ε₁ often grazes zero, so the plasmon can be many eV wide, and another zero could have counted. Its energy hasn't been tested against measurement."], "values": {"unscreened_plasma_energy_of_free_electrons_eV": 4.15, "least_unscreened_plasma_energy_over_polarisations_eV": 3.13, "polarisation_of_plasmon_and_onset": "along a", "lowest_plasmon_eV": 10.74, "interband_onset_eV": null, "reflectance_percent": {"450 nm": 63, "550 nm": 65, "633 nm": 66, "650 nm": 65}, "permittivity_at_633_nm": {"ε1": -10, "ε2": 20}, "interband_ε2": {"0.5 eV": 28, "0.75 eV": 22, "1 eV": 20, "1.25 eV": 37, "1.5 eV": 30, "2 eV": 18, "3 eV": 6.6, "5 eV": 5.0}, "plasmonic_quality_−ε1/ε2_at_633_nm": 0.52, "colour_CIELAB": {"L*": 84, "a*": 0, "b*": 2, "C*": 2}, "sunlight_absorbed_by_an_opaque_piece_percent": 37, "daylight_through_a_10_nm_film_percent": 27, "width_of_hyperbolic_range_eV": 0.0, "absorption_of_a_small_sphere_in_water_um2_per_um3": {"400 to 700 nm": 23, "700 to 1350 nm": 4.5}, "mean_interband_ε2_from_800_to_2500_nm": 27}, "structure": {"cell": {"a": 4.832, "b": 7.577, "c": 8.174}, "sites": [["Ca", "2a", 0, 0, 0], ["Ca", "2b", 0, 0.5, 0.0939], ["Ag", "4d", 0, 0.1992, 0.3808], ["In", "4d", 0, 0.3025, 0.7099]], "relaxed_in": "r²SCAN", "starting_structure": "a calculated one from the Open Quantum Materials Database"}, "ground_state": {"method": "r²SCAN", "program": "dft", "energy_above_hull_meV_per_atom": 0, "magnetic_order": "none"}, "notes_on_the_results": {"notes": ["The free electrons' plasma energy is 4.15 eV (4.8 along a, 3.1 along b and 4.3 along c). The plasmon is given for light polarised along a, where the crystal conducts best. That polarisation's ε₁ first rises through zero at 1.16 eV, but with an ε₂ of 22 that is too damped to count as a plasmon. The lowest zero that is sharp, or has little loss, is the plasmon at 10.74 eV.", "Up to 8 eV, the mean ε₂ of the transitions between bands has a local peak of 38 at 1.3 eV. For light polarised along a, the ε₂ of the transitions between bands is already over 1 at 0.3 eV, the lowest energy that is looked at, so no onset is given. A clear window, in which it stays under 1 just above the plasmon, is looked for only where the plasmon lies under 5 eV.", "At 633 nm, depending on the polarisation, it reflects 70% along a, 60% along b and 67% along c, a contrast of 10 points.", "The absorption of a small sphere of it in water has no strong, clear peak between 0.5 and 5 eV, but rises to 87 μm² per μm³ by 5 eV. The sphere's plasmon needs ε₁ near −3.5 and a small ε₂.", "From 0.71 eV to 1.15 eV, ε₁ is negative for one polarisation and positive for another, and that is the widest of several such stretches. But to count as hyperbolic it has to be larger in size than ε₂ in both, and no such range is 0.05 eV wide. Within that stretch it comes nearest at 0.92 eV, where ε is −19 + 24i along a, 14 + 12i along b and −1.2 + 31i along c."]}, "run_times": {"this_property": ["r²SCAN single point with independent-particle optics (6 atoms, 500 k-points, 250-point k-mesh for the optics, 95 bands, k·p interpolation between the k-points): 90 s on 4 vCPUs (AMD EPYC)."]}}